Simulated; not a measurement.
{"material": "amorphous Al₀.₅Ti₀.₅O₁.₀₇N₀.₄₆ on GaN", "family": "amorphous insulators on GaN and silicon carbide", "design": {"channel": "GaN", "host": "Ti", "guest": "Al", "share": 0.5, "nitrogen": 0.3}, "what": "one cell of amorphous Al₀.₅Ti₀.₅O₁.₀₇N₀.₄₆", "formula": "Al23Ti23N21O49", "method": "Quenched from the melt with the learned potential PET-MAD, which also gave the vibrations, and relaxed with its cell in r²SCAN (our DFT code). The gap with vibrations is from one snapshot, so its difference from the gap at rest is noisy. A gap is at Γ. It passes over one filled level for every 20 anions, and up to as many empty ones that are spread over fewer than ten atoms. The optical permittivity is from r²SCAN in VASP.", "check_against_measurements": {"summary": "Barriers for holes were compared with 18 photoemission values from three groups, mostly of simple oxides on GaN. A change of insulator within one group's values was 0.63 eV off, against 1.03 eV for predicting no change, but among the metal oxides alone it was hardly better than predicting no change. Barriers for electrons failed the same check (1.6 eV off, no better than no change), and oxynitrides, the interface's own dipole and the other properties are unchecked.", "properties": {"barrier for holes": {"bar": "missed, with an error in a change of 0.63 eV, where 0.5 was allowed and predicting no change gives 1.03", "least_change_taken_as_resolved": "0.65 eV"}}, "failed": {"barrier for electrons": "an error in a change of 1.63 eV, against a bar of 0.50 and 1.60 for predicting no change"}}, "known_limit": "Against 12 measured cases on GaN and SiC, ten of this method's conduction edges were within about 0.8 eV, as often high as low. MgO's was about 3 eV too low, and that of an oxide of Al and Ti 1.5 eV too high. So a change in the barrier for electrons between insulators was no better than predicting none.", "caveats": ["By our own rule, a cell is partly crystallised if its cations' strongest Bragg peak is over half a perfect crystal's. Glassy ones have 0.15 to 0.4 of it, and some lie between.", "The hybrid's gaps of these glasses can miss those of real films by about 2 eV either way. Silica's is 9.9 eV against a measured 8.9 (Afanas'ev and Stesmans, 2000), and MgO's barriers on GaN are 2.3 eV for holes and 0.1 for electrons, against a measured 1.2 and 2.8 (Supardan and colleagues, 2019)."], "quench_ps": 13.8, "partly_crystallised": false, "density_g_cm3": 3.288, "optical_permittivity_zz": 4.472, "gap_ev": {"r2scan": 2.43, "hse06": 3.385, "dielectric_dependent_pbe0": 3.92, "dielectric_dependent_pbe0_with_vibrations": 3.91}, "cations": {"Al": {"anions_around": 4.304, "median_bond_angstrom": 1.823}, "Ti": {"anions_around": 5.348, "median_bond_angstrom": 1.982}}, "largest_force_left_ev_angstrom": 0.038, "structure_from_learned_potential": {"lattice_angstrom": [[11.256, 0.0, 0.0], [0.0, 11.256, 0.0], [0.0, 0.0, 11.256]], "sites_fractional": [["N", 0.1022, 0.9076, 0.6027], ["O", 0.5222, 0.5609, 0.5759], ["N", 0.968, 0.9948, 0.1786], ["O", 0.1831, 0.88, 0.0857], ["N", 0.9948, 0.4355, 0.057], ["O", 0.0473, 0.0273, 0.9047], ["O", 0.5217, 0.3809, 0.719], ["Ti", 0.5689, 0.9615, 0.1187], ["O", 0.647, 0.5187, 0.8574], ["O", 0.63, 0.9557, 0.3126], ["O", 0.2956, 0.5306, 0.7034], ["N", 0.1286, 0.3829, 0.6012], ["O", 0.4948, 0.1001, 0.7444], ["N", 0.9052, 0.7784, 0.7593], ["Al", 0.0437, 0.1809, 0.9404], ["O", 0.6635, 0.7157, 0.4358], ["Ti", 0.2703, 0.2669, 0.0133], ["Al", 0.0495, 0.6282, 0.3945], ["O", 0.3044, 0.93, 0.4334], ["Ti", 0.9349, 0.2951, 0.1323], ["O", 0.944, 0.0834, 0.4898], ["Ti", 0.671, 0.8058, 0.576], ["Ti", 0.0171, 0.7161, 0.8756], ["Al", 0.6746, 0.3836, 0.2568], ["Ti", 0.1442, 0.5637, 0.1424], ["Ti", 0.387, 0.4851, 0.1469], ["Al", 0.5522, 0.2459, 0.7913], ["O", 0.0061, 0.2248, 0.2831], ["O", 0.5739, 0.1272, 0.165], ["Al", 0.1377, 0.9681, 0.7676], ["Al", 0.0975, 0.2737, 0.7191], ["Al", 0.5788, 0.0301, 0.6304], ["O", 0.1192, 0.6275, 0.9955], ["O", 0.4199, 0.2332, 0.9083], ["Ti", 0.6367, 0.5284, 0.0115], ["Ti", 0.768, 0.8459, 0.8072], ["Al", 0.2927, 0.1046, 0.385], ["O", 0.2844, 0.9752, 0.8418], ["N", 0.7505, 0.9538, 0.0937], ["O", 0.0462, 0.6575, 0.564], ["Ti", 0.8148, 0.3054, 0.6482], ["N", 0.7627, 0.4591, 0.624], ["Al", 0.9757, 0.7968, 0.6115], ["N", 0.1319, 0.8086, 0.8301], ["N", 0.8891, 0.1904, 0.9984], ["Al", 0.8974, 0.1882, 0.3921], ["O", 0.2661, 0.6886, 0.5018], ["O", 0.4487, 0.0809, 0.3827], ["N", 0.2348, 0.4331, 0.0542], ["Ti", 0.1463, 0.5457, 0.6508], ["Al", 0.4041, 0.0672, 0.8876], ["Al", 0.0797, 0.1089, 0.2096], ["Al", 0.7736, 0.1583, 0.8838], ["N", 0.0082, 0.6312, 0.213], ["N", 0.42, 0.9049, 0.1978], ["O", 0.3051, 0.2624, 0.337], ["O", 0.7767, 0.1326, 0.3103], ["Ti", 0.456, 0.8925, 0.3749], ["N", 0.4275, 0.4972, 0.3213], ["O", 0.4032, 0.3135, 0.1233], ["Al", 0.2414, 0.8479, 0.9403], ["Ti", 0.6093, 0.1188, 0.3666], ["O", 0.7136, 0.2117, 0.7394], ["O", 0.363, 0.3708, 0.5179], ["O", 0.6231, 0.3803, 0.1038], ["O", 0.9336, 0.8116, 0.0108], ["Ti", 0.303, 0.6093, 0.3612], ["Al", 0.416, 0.4596, 0.6361], ["O", 0.7697, 0.5977, 0.0942], ["O", 0.4528, 0.7255, 0.3644], ["O", 0.8922, 0.5984, 0.4097], ["O", 0.1799, 0.1586, 0.4801], ["O", 0.1146, 0.1184, 0.7011], ["Ti", 0.2005, 0.3485, 0.4537], ["O", 0.8537, 0.3074, 0.4818], ["Al", 0.0788, 0.0637, 0.5555], ["O", 0.8417, 0.8156, 0.5227], ["Ti", 0.7533, 0.7768, 0.0866], ["N", 0.8353, 0.3867, 0.2303], ["O", 0.5964, 0.7828, 0.1323], ["Ti", 0.5343, 0.2366, 0.0588], ["O", 0.6694, 0.7031, 0.6946], ["O", 0.3176, 0.0971, 0.039], ["O", 0.6371, 0.2236, 0.931], ["Ti", 0.9166, 0.9792, 0.0106], ["N", 0.2923, 0.6373, 0.1883], ["Ti", 0.4242, 0.7392, 0.1189], ["O", 0.1143, 0.2013, 0.0849], ["N", 0.8422, 0.8047, 0.2524], ["Al", 0.1927, 0.8288, 0.4866], ["N", 0.1644, 0.5011, 0.3737], ["Ti", 0.8062, 0.972, 0.246], ["O", 0.0607, 0.5505, 0.7941], ["O", 0.5728, 0.2843, 0.3323], ["O", 0.6356, 0.1276, 0.5224], ["O", 0.2127, 0.0533, 0.259], ["O", 0.9418, 0.2844, 0.7428], ["Al", 0.2876, 0.9819, 0.1428], ["Al", 0.4331, 0.343, 0.3749], ["Ti", 0.7997, 0.4673, 0.4562], ["Al", 0.6379, 0.537, 0.6972], ["O", 0.5193, 0.9983, 0.9734], ["Al", 0.5493, 0.5991, 0.4172], ["N", 0.4903, 0.5809, 0.0642], ["N", 0.0888, 0.7924, 0.3597], ["Ti", 0.1083, 0.4568, 0.9341], ["O", 0.6948, 0.9369, 0.6838], ["O", 0.8053, 0.0024, 0.8738], ["O", 0.708, 0.7622, 0.9308], ["Ti", 0.0233, 0.8101, 0.2134], ["Al", 0.8936, 0.5258, 0.1597], ["O", 0.3748, 0.7789, 0.9779], ["N", 0.151, 0.2929, 0.8763], ["Al", 0.8131, 0.7328, 0.3916], ["N", 0.6671, 0.4947, 0.3735], ["O", 0.5329, 0.902, 0.5396]]}, "structure_after_r2scan": {"lattice_angstrom": [[11.404, -0.053, 0.144], [-0.053, 11.029, 0.17], [0.144, 0.17, 11.245]], "sites_fractional": [["N", 0.0991, 0.9062, 0.6036], ["O", 0.5223, 0.56, 0.5741], ["N", 0.97, 0.9913, 0.1752], ["O", 0.177, 0.8745, 0.0915], ["N", 0.9907, 0.434, 0.0492], ["O", 0.0471, 0.029, 0.9039], ["O", 0.5261, 0.3818, 0.7173], ["Ti", 0.569, 0.9653, 0.1241], ["O", 0.6522, 0.5076, 0.8552], ["O", 0.6182, 0.9545, 0.3152], ["O", 0.2999, 0.5268, 0.7088], ["N", 0.1346, 0.393, 0.5967], ["O", 0.4981, 0.0977, 0.7486], ["N", 0.9012, 0.7728, 0.7631], ["Al", 0.0452, 0.185, 0.9395], ["O", 0.6619, 0.7206, 0.4384], ["Ti", 0.2724, 0.2651, 0.009], ["Al", 0.0495, 0.6267, 0.3918], ["O", 0.3024, 0.9297, 0.4374], ["Ti", 0.9291, 0.2916, 0.1292], ["O", 0.94, 0.0828, 0.496], ["Ti", 0.6673, 0.8033, 0.581], ["Ti", 0.0169, 0.7119, 0.8763], ["Al", 0.6728, 0.3937, 0.2501], ["Ti", 0.1544, 0.5614, 0.1493], ["Ti", 0.3943, 0.482, 0.1428], ["Al", 0.556, 0.244, 0.7935], ["O", 0.0014, 0.2218, 0.2797], ["O", 0.5792, 0.1342, 0.1639], ["Al", 0.1384, 0.9718, 0.7654], ["Al", 0.1014, 0.2813, 0.7182], ["Al", 0.579, 0.0266, 0.6349], ["O", 0.1235, 0.6284, 0.9974], ["O", 0.4245, 0.2352, 0.9077], ["Ti", 0.6419, 0.5712, 0.993], ["Ti", 0.763, 0.8332, 0.8128], ["Al", 0.2909, 0.1025, 0.3842], ["O", 0.2818, 0.9787, 0.8394], ["N", 0.7518, 0.9554, 0.0976], ["O", 0.0417, 0.6595, 0.5607], ["Ti", 0.8223, 0.3041, 0.6477], ["N", 0.7618, 0.4571, 0.6188], ["Al", 0.9695, 0.7954, 0.6116], ["N", 0.1276, 0.8119, 0.8324], ["N", 0.8891, 0.1872, 0.9948], ["Al", 0.8946, 0.1862, 0.393], ["O", 0.2559, 0.6756, 0.5121], ["O", 0.4466, 0.084, 0.3867], ["N", 0.2358, 0.433, 0.0589], ["Ti", 0.1592, 0.5571, 0.6445], ["Al", 0.4036, 0.0653, 0.8913], ["Al", 0.08, 0.1083, 0.2089], ["Al", 0.7744, 0.156, 0.8833], ["N", 0.0114, 0.629, 0.2114], ["N", 0.4172, 0.9043, 0.2012], ["O", 0.3092, 0.2648, 0.3362], ["O", 0.7769, 0.1274, 0.3147], ["Ti", 0.4568, 0.8953, 0.3777], ["N", 0.4309, 0.4983, 0.3187], ["O", 0.3995, 0.3094, 0.1172], ["Al", 0.2344, 0.8495, 0.9417], ["Ti", 0.6083, 0.1198, 0.368], ["O", 0.7183, 0.2077, 0.7374], ["O", 0.364, 0.3672, 0.5199], ["O", 0.6151, 0.3958, 0.1043], ["O", 0.9235, 0.8069, 0.008], ["Ti", 0.3084, 0.6068, 0.3599], ["Al", 0.4157, 0.4561, 0.6364], ["O", 0.7724, 0.5979, 0.1011], ["O", 0.448, 0.7254, 0.3769], ["O", 0.8938, 0.5974, 0.4115], ["O", 0.1745, 0.1614, 0.4742], ["O", 0.1145, 0.1228, 0.697], ["Ti", 0.2025, 0.3472, 0.4514], ["O", 0.8552, 0.3073, 0.4801], ["Al", 0.0742, 0.0654, 0.5559], ["O", 0.8389, 0.8149, 0.5245], ["Ti", 0.7563, 0.7763, 0.1018], ["N", 0.8323, 0.3826, 0.2271], ["O", 0.5968, 0.7817, 0.1356], ["Ti", 0.5427, 0.2514, 0.0592], ["O", 0.6666, 0.6951, 0.7003], ["O", 0.3107, 0.0913, 0.0345], ["O", 0.6406, 0.2241, 0.9295], ["Ti", 0.9151, 0.9781, 0.0045], ["N", 0.2972, 0.6392, 0.1888], ["Ti", 0.4254, 0.7426, 0.1122], ["O", 0.113, 0.2016, 0.0816], ["N", 0.8402, 0.8015, 0.2533], ["Al", 0.1896, 0.8244, 0.4894], ["N", 0.1662, 0.5012, 0.3621], ["Ti", 0.8138, 0.9732, 0.2443], ["O", 0.0691, 0.5563, 0.7928], ["O", 0.5751, 0.2884, 0.3333], ["O", 0.6341, 0.1267, 0.5229], ["O", 0.2114, 0.0539, 0.2591], ["O", 0.9469, 0.2904, 0.7419], ["Al", 0.2843, 0.9768, 0.1458], ["Al", 0.4357, 0.341, 0.3781], ["Ti", 0.7952, 0.4659, 0.4512], ["Al", 0.6334, 0.5251, 0.6951], ["O", 0.5178, 0.996, 0.9791], ["Al", 0.5505, 0.6025, 0.418], ["N", 0.486, 0.5862, 0.0521], ["N", 0.0963, 0.7936, 0.3545], ["Ti", 0.1127, 0.4624, 0.9353], ["O", 0.6934, 0.9313, 0.69], ["O", 0.8028, 0.996, 0.8751], ["O", 0.6973, 0.7364, 0.9375], ["Ti", 0.0309, 0.8095, 0.2109], ["Al", 0.8972, 0.5257, 0.1562], ["O", 0.3695, 0.7887, 0.9758], ["N", 0.1564, 0.2975, 0.8733], ["Al", 0.8109, 0.7306, 0.3967], ["N", 0.669, 0.5043, 0.3657], ["O", 0.5313, 0.8993, 0.5479]]}, "run_times": ["r²SCAN and HSE06 on the channel's crystal in our DFT code (4 atoms): 11 s on 16 vCPUs (Intel Xeon).", "melt, quench and vibrations of the glass with PET-MAD, 6 runs (116 atoms): 3,328 to 3,561 s each on 4 vCPUs (AMD EPYC).", "r²SCAN relaxation of the glass in our DFT code, 6 runs (116 atoms): 139 to 421 s each on 16 vCPUs (AMD EPYC, Intel Xeon).", "levels of the glass in our DFT code, once with HSE06 and twice with dielectric-dependent PBE0, 6 runs (116 atoms): 267 to 682 s each on 16 vCPUs (AMD EPYC, Intel Xeon).", "melt and quench of the insulator on the channel with PET-MAD, 10 runs (302 atoms): 737 to 1,775 s each on 16 vCPUs (AMD EPYC, Intel Xeon).", "r²SCAN relaxation of the stack in our DFT code, 10 runs (392 atoms): 481 to 1,069 s each on 16 vCPUs (Intel Xeon)."]}